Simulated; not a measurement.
{"guest": "O", "face": "PtSi(011)", "about": "O on the face and between the atoms under it. That bears on whether it gathers at the face of a growing film of PtSi, or is buried in it. The face was cut from the crystal with a = 5.66, b = 3.63, c = 5.97 Å, with Si outermost.", "coverage": "1 O atom in the cell, or 1.3 on each nm²", "method": "Plane-wave PAW DFT in VASP 6.6.1, with its usual datasets at 450 eV. rev-vdW-DF2 made the structures, from the proposals of the learned potential PET-MAD. RPBE, BEEF-vdW and r²SCAN+rVV10 are single points on those, with all lengths scaled to each one's own lattice. The face is an ideal one, in a small cell with no other defect, and energies are electronic unless they say otherwise. The slab is Pt32Si32, 11.3 Å thick with its lowest 20 atoms held, in a cell of 0.79 nm² by 24.9 Å. Its k-mesh is 3×3 for structures and 4×4 shifted for energies, which are extrapolated from a Gaussian smearing of 0.2 eV, and have a dipole correction. The slab's runs have no spin, and each state was tested for a magnet from one start in rev-vdW-DF2. As the clean slab relaxed, an atom moved by 0.34 Å from the ideal cut. Against rev-vdW-DF2's, lengths are +0.7% in RPBE, +0.5% in BEEF-vdW, -0.5% in r²SCAN+rVV10. A depth is measured from the surface that a ball of radius 4 Å traces as it rolls over the film's nuclei. An atom is on the face where that is negative, shallow down to 2.37 Å, and deep from there to 4.73 Å.", "search": "PET-MAD relaxed 224 starts of the atom, on the face and under it, and found 32 minima that leave the other atoms on their sites. DFT relaxed the lowest few of each zone. A zone's state is the lowest that ended there. Any structure in which whole planes of the film had slid was set aside, even if lower, since these values are for the unfaulted film. PET-MAD then tried 96 bands between near minima, and 48 pushes of the atom. A top is the highest saddle that DFT converged on the lowest route that was found between two states, and was followed down on both sides. A route may begin at any site on the face whose depth is less than −0.8 Å, since moves along the face are taken to be easier. A lower state or route may exist, and a hop this near the face needn't have the bulk's barrier. Last, as a test, each buried state with a film atom over 0.6 Å off its clean site was shaken at random, by about 0.08 Å an atom, and relaxed again. One such shake can miss an unstable state.", "known_errors": ["Our check against measurements, mostly quoted ones, had only lone atoms in pure metals, with no halogen and only two on a lattice site. It added the interstitials' zero-point energies. For the deepest H's energy against the enthalpy of solution in the bulk, in 14 cases (H), rev-vdW-DF2 was off by a mean 0.11 eV (24% of their mean size), and by 21% in the changes between them, which met our mark. The first figure is 42% in RPBE, 52% in BEEF-vdW and 23% in r²SCAN+rVV10. For the face's state against the deepest, beside the enthalpy of segregation, in 15 cases (C, S, Si and H), rev-vdW-DF2 was off by a mean 0.29 eV (23% of their mean size), and by 56% in the changes between them, which missed our mark. The first figure is 25% in RPBE, 25% in BEEF-vdW and 30% in r²SCAN+rVV10. Those on a lattice site were off by 0.70 eV (50%) and 0.75 eV (79%), against measurements that we had marked beforehand as weak.", "For the barriers against measured ones, most of which are of diffusion in the bulk and were set beside the inner hop's, in 15 cases (C, H, N and O), rev-vdW-DF2 was off by a mean 0.24 eV (18% of their mean size), and by 34% in the changes between them, which missed our mark. The first figure is 17% in RPBE, 19% in BEEF-vdW and 19% in r²SCAN+rVV10.", "In random samples, the differences between a case's states and tops moved by a mean 0.01 eV (1% of their mean size) and at most 0.10 eV, in 174 cases, with two more k-points each way in rev-vdW-DF2. Lone atoms' formation energies then moved by a mean 0.01 eV (1% of their mean size) and at most 0.14 eV, in 171 cases. The Bader charges' grid wasn't tested.", "Our DFT code, a second code with its own datasets, differed on the energies between states and tops by a mean 0.02 eV (1% of their mean size) and at most 0.14 eV, in 122 cases, and in r²SCAN+rVV10 by a mean 0.02 eV (1% of their mean size) and at most 0.15 eV, in 122 cases. It didn't repeat the formation energies.", "On lattice sites, a larger slab moved those differences in rev-vdW-DF2 by a mean 0.11 eV (13% of their mean size) and at most 0.53 eV, in 18 cases, and the formation energies by a mean 0.09 eV (5% of their mean size) and at most 0.59 eV, in 20 cases.", "Between the atoms, a larger slab moved those differences in rev-vdW-DF2 by a mean 0.08 eV (4% of their mean size) and at most 0.37 eV, in 9 cases, and the formation energies by a mean 0.05 eV (4% of their mean size) and at most 0.20 eV, in 9 cases.", "With three times the starts, on the same potential, 1 of 119 states and 1 of 15 tops were new or over 0.05 eV lower."], "states": {"on the face": {"formation_energy_eV": {"from": "H2O less H2, in the gas", "rev-vdW-DF2": -0.33, "RPBE": -0.21, "BEEF-vdW": -0.43, "r²SCAN+rVV10": -0.41, "range": "0.22 eV, 64% of their mean size", "signs": "agree"}, "in_rev-vdW-DF2": {"depth_Å": -1.56, "height_over_the_clean_face's_outermost_atoms_Å": 1.56, "nearest_neighbours_Å": {"Si": [1.56]}, "bader_charge_e": -1.29, "largest_move_of_a_film_atom_Å": 0.08, "strain_energy_of_the_film_without_its_guests_on_the_structures_mesh_eV": 0.04, "wavenumbers_cm-1": "116 128 871", "it_and_its_neighbours_Å": "O 0.00 0.00 1.56; Si 0.35 0.22 0.06"}}, "shallow": {"formation_energy_eV": {"from": "H2O less H2, in the gas", "rev-vdW-DF2": 1.15, "RPBE": 1.56, "BEEF-vdW": 1.18, "r²SCAN+rVV10": 1.14, "range": "0.42 eV, 33% of their mean size", "signs": "agree"}, "energy_over_that_on_the_face_eV": {"rev-vdW-DF2": 1.47, "RPBE": 1.78, "BEEF-vdW": 1.62, "r²SCAN+rVV10": 1.55, "range": "0.31 eV, 19% of their mean size", "signs": "agree"}, "in_rev-vdW-DF2": {"depth_Å": 1.7, "height_over_the_clean_face's_outermost_atoms_Å": -2.64, "nearest_neighbours_Å": {"Si": [1.71, 1.72]}, "bader_charge_e": -1.52, "largest_move_of_a_film_atom_Å": 0.76, "strain_energy_of_the_film_without_its_guests_on_the_structures_mesh_eV": 1.45, "wavenumbers_cm-1": "260 513 664", "it_and_its_neighbours_Å": "O 0.00 0.00 -2.64; Si -0.11 -0.83 -1.15; Si -0.09 1.71 -2.72"}}, "deep": {"formation_energy_eV": {"from": "H2O less H2, in the gas", "rev-vdW-DF2": 1.69, "RPBE": 2.13, "BEEF-vdW": 1.75, "r²SCAN+rVV10": 1.74, "range": "0.44 eV, 24% of their mean size", "signs": "agree"}, "energy_over_that_on_the_face_eV": {"rev-vdW-DF2": 2.01, "RPBE": 2.34, "BEEF-vdW": 2.18, "r²SCAN+rVV10": 2.15, "range": "0.33 eV, 15% of their mean size", "signs": "agree"}, "in_rev-vdW-DF2": {"depth_Å": 4.15, "height_over_the_clean_face's_outermost_atoms_Å": -5.15, "nearest_neighbours_Å": {"Si": [1.67, 1.71]}, "bader_charge_e": -1.55, "largest_move_of_a_film_atom_Å": 0.87, "strain_energy_of_the_film_without_its_guests_on_the_structures_mesh_eV": 2.03, "wavenumbers_cm-1": "239 486 719", "it_and_its_neighbours_Å": "O 0.00 0.00 -5.15; Si 0.23 1.01 -6.47; Si 0.18 -1.70 -5.13"}}}, "barriers": {"rates": "By transition-state theory for one atom, at kT/h over the highest in free energy of the top and the two states, with no tunnelling or count of equivalent paths. Only that atom vibrates, harmonically and as in rev-vdW-DF2, with modes under 50 cm⁻¹ raised to that. At a top it has the two modes across its own motion.", "°C": [200, 300, 400], "from the face to the shallow state": {"route": "PET-MAD's route has 4 saddles, of which DFT tried the highest 4. DFT tried the tops of 2 routes.", "inward": {"barrier_eV": {"rev-vdW-DF2": 2.61, "RPBE": 2.77, "BEEF-vdW": 2.7, "r²SCAN+rVV10": 2.75, "range": "0.16 eV, 6% of their mean size"}, "rev-vdW-DF2_zero_point_change_to_the_top_eV": 0.0, "rev-vdW-DF2_prefactor_at_300_°C_per_s": "1.4e+12", "log10_rate_constant_per_s": {"rev-vdW-DF2": [-15.6, -10.8, -7.4], "RPBE": [-17.3, -12.2, -8.6], "BEEF-vdW": [-16.5, -11.5, -8.0], "r²SCAN+rVV10": [-17.1, -12.0, -8.4], "range": [1.7, 1.4, 1.2]}}, "outward": {"barrier_eV": {"rev-vdW-DF2": 1.14, "RPBE": 0.99, "BEEF-vdW": 1.08, "r²SCAN+rVV10": 1.2, "range": "0.21 eV, 19% of their mean size"}, "rev-vdW-DF2_zero_point_change_to_the_top_eV": -0.02, "rev-vdW-DF2_prefactor_at_300_°C_per_s": "6.4e+12", "log10_rate_constant_per_s": {"rev-vdW-DF2": [0.9, 3.0, 4.5], "RPBE": [2.5, 4.3, 5.6], "BEEF-vdW": [1.5, 3.5, 4.9], "r²SCAN+rVV10": [0.2, 2.4, 4.0], "range": [2.3, 1.9, 1.6]}}, "top_in_rev-vdW-DF2": {"depth_Å": 1.23, "height_over_the_clean_face's_outermost_atoms_Å": -2.04, "nearest_neighbours_Å": {"Si": [1.68, 1.79]}, "bader_charge_e": -1.55, "largest_move_of_a_film_atom_Å": 1.04, "strain_energy_of_the_film_without_its_guests_on_the_structures_mesh_eV": 2.76, "wavenumbers_cm-1": "438 622", "it_and_its_neighbours_Å": "O 0.00 0.00 -2.04; Si 0.88 1.42 -1.86; Si -0.52 -0.65 -0.46"}, "minima_on_its_two_sides_in_rev-vdW-DF2": {"outer": {"is": "with one of the film's atoms moved by over 1.5 Å", "depth_Å": 1.11, "eV_against_the_top_on_the_structures_mesh": -0.67}, "inner": {"is": "shallow", "depth_Å": 1.18, "eV_against_the_top_on_the_structures_mesh": -0.92}}}, "from the shallow state to the deep state": {"route": "PET-MAD's route has 4 saddles, of which DFT tried the highest 4.", "inward": {"barrier_eV": {"rev-vdW-DF2": 1.2, "RPBE": 1.33, "BEEF-vdW": 1.34, "r²SCAN+rVV10": 1.42, "range": "0.22 eV, 17% of their mean size"}, "rev-vdW-DF2_zero_point_change_to_the_top_eV": -0.03, "rev-vdW-DF2_prefactor_at_300_°C_per_s": "7.1e+12", "log10_rate_constant_per_s": {"rev-vdW-DF2": [0.3, 2.5, 4.1], "RPBE": [-1.1, 1.4, 3.1], "BEEF-vdW": [-1.2, 1.3, 3.0], "r²SCAN+rVV10": [-2.0, 0.6, 2.5], "range": [2.3, 1.9, 1.6]}}, "outward": {"barrier_eV": {"rev-vdW-DF2": 0.66, "RPBE": 0.77, "BEEF-vdW": 0.78, "r²SCAN+rVV10": 0.82, "range": "0.16 eV, 21% of their mean size"}, "rev-vdW-DF2_zero_point_change_to_the_top_eV": -0.03, "rev-vdW-DF2_prefactor_at_300_°C_per_s": "6.7e+12", "log10_rate_constant_per_s": {"rev-vdW-DF2": [6.0, 7.2, 8.1], "RPBE": [4.9, 6.3, 7.3], "BEEF-vdW": [4.8, 6.2, 7.2], "r²SCAN+rVV10": [4.4, 5.9, 6.9], "range": [1.6, 1.3, 1.2]}}, "top_in_rev-vdW-DF2": {"depth_Å": 3.27, "height_over_the_clean_face's_outermost_atoms_Å": -4.39, "nearest_neighbours_Å": {"Si": [1.72, 1.75, 2.13]}, "bader_charge_e": -1.58, "largest_move_of_a_film_atom_Å": 0.64, "strain_energy_of_the_film_without_its_guests_on_the_structures_mesh_eV": 1.88, "wavenumbers_cm-1": "353 652", "it_and_its_neighbours_Å": "O 0.00 0.00 -4.39; Si -0.43 -1.51 -5.11; Si 0.97 0.54 -3.04; Si -0.48 1.46 -5.87"}, "minima_on_its_two_sides_in_rev-vdW-DF2": {"outer": {"is": "deep", "depth_Å": 2.81, "eV_against_the_top_on_the_structures_mesh": -0.35}, "inner": {"is": "deep", "depth_Å": 4.15, "eV_against_the_top_on_the_structures_mesh": -0.67}}}}, "doubts": ["Some of these results are doubtful; see the notes after them."], "notes_on_the_results": {"doubts": ["The state on the face isn't the lowest that was found. A structure with one of the film's atoms moved by over 1.5 Å lies 0.20 eV lower, in rev-vdW-DF2 on the structures' mesh, and such structures weren't sought for themselves.", "The shallow state isn't the lowest that was found. A structure with one of the film's atoms moved by over 1.5 Å lies 0.16 eV lower, in rev-vdW-DF2 on the structures' mesh, and such structures weren't sought for themselves."]}, "run_times": ["rev-vdW-DF2 single points on a crystal at several volumes in VASP (8 atoms): 790 s on 16 vCPUs (AMD EPYC).", "RPBE single points on a crystal at several volumes in VASP (8 atoms): 208 s on 16 vCPUs (AMD EPYC).", "BEEF-vdW single points on a crystal at several volumes in VASP (8 atoms): 862 s on 16 vCPUs (AMD EPYC).", "r²SCAN+rVV10 single points on a crystal at several volumes in VASP (8 atoms): 845 s on 16 vCPUs (AMD EPYC).", "a search with the learned potential PET-MAD, 6 runs (64 to 65 atoms): 22 to 8,098 s each on 16 vCPUs (AMD EPYC).", "rev-vdW-DF2 relaxation of a slab in VASP, with the learned potential PET-MAD choosing the steps, 18 runs (64 to 65 atoms): 334 to 1,458 s each on 16 vCPUs (AMD EPYC, Intel Xeon).", "rev-vdW-DF2 single point on a slab in VASP, with Bader's charges by critic2, 7 runs (64 to 65 atoms): 338 to 698 s each on 16 vCPUs (AMD EPYC, Intel Xeon).", "RPBE, BEEF-vdW and r²SCAN+rVV10 single points on a slab in VASP, 6 runs (64 to 65 atoms): 1,455 to 3,187 s each on 16 vCPUs (AMD EPYC, Intel Xeon).", "rev-vdW-DF2 test for spin in VASP (64 atoms): 1,245 s on 16 vCPUs (AMD EPYC).", "rev-vdW-DF2 test for spin, force constants of a guest, and single point without it in VASP, 5 runs (65 atoms): 2,448 to 8,623 s each on 16 vCPUs (AMD EPYC, Intel Xeon).", "rev-vdW-DF2 search for a saddle in VASP, with the learned potential PET-MAD choosing the steps, 9 runs (65 atoms): 1,033 to 2,249 s each on 16 vCPUs (AMD EPYC, Intel Xeon).", "rev-vdW-DF2 relaxations from a saddle's two sides in VASP, with the learned potential PET-MAD choosing the steps, 2 runs (65 atoms): 2,981 to 4,194 s each on 16 vCPUs (AMD EPYC).", "rev-vdW-DF2 band between two minima in VASP, with the learned potential PET-MAD choosing the steps, 2 runs (65 atoms): 4,177 to 11,903 s each on 32 vCPUs (AMD EPYC, Intel Xeon).", "rev-vdW-DF2 relaxation of a molecule, and its single points in four functionals, in VASP, 2 runs (2 to 3 atoms): 132 to 209 s each on 16 vCPUs (AMD EPYC)."]}